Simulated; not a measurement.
{"formula": "La4Ni3O10", "space_group": "Cmce", "property": "formation and cohesive energy", "units": {"formation energy": "eV per atom", "cohesive energy": "eV per atom"}, "notes": ["The measured volume is a single paper's, mostly at room temperature, and other papers' can differ from it by 1 or 2%.", "These energies are for 0 K, without zero-point motion, and without spin–orbit coupling unless their method names it.", "The starting structure is a measured one from the Crystallography Open Database, with 34 atoms in the primitive cell.", "The ground states with a U are in r²SCAN+U (U = 2.4 eV on Ni) and PBE+U (U = 6.2 eV on Ni).", "Each ground state has the lowest of a few collinear magnetic orders, which needn't be the real crystal's.", "A method without structure_from relaxed the crystal itself. Its time sums all of its runs on this crystal, with any search of magnetic orders. A method with structure_from starts from that ground state, whose runs its time leaves out, and so does one with relaxed_again_from, which then relaxes the crystal by its own method. Runs on elements and free atoms, which many crystals share, are mostly left out too. Machines differ, so like runs' times can differ severalfold. K-points are counted before symmetry."], "notes_on_several_methods": [{"methods": ["PBE", "PBEsol", "revPBE", "BEEF-vdW", "optB86b-vdW", "optB88-vdW", "PBE+D3", "rev-vdW-DF2", "revPBE+D3", "rVV10", "vdW-DF2", "vdW-DF3-opt2", "r²SCAN", "r²SCAN+D3", "r²SCAN+D4", "r²SCAN+rVV10"], "note": "The ground state's runs didn't search the filling of the open d or f shell, so a state of lower energy, perhaps with a gap, may have been missed."}, {"methods": ["B3LYP", "HSE06", "HSE06+D3", "HSEsol", "PBE0", "r²SCAN0", "r²SCANh"], "note": "Elemental Ni's magnetic order and energy are in doubt, since its d orbitals have several states. In our tests in HSE06, a ferromagnet of lower symmetry lay 0.05 eV per atom below the cubic one that was compared."}], "calculated": {"the local density approximation": [{"method": "LDA", "program": "our DFT code", "notes": ["Its PAW files were made for PBE, and in tests two programs' LDA formation energies typically differed by 0.01 eV per atom, and by 0.02 in oxides."], "values": {"formation energy": -2.709}, "volume_above_measured_percent": -6.8, "magnetic_order": "none", "vCPU_hours": 8.7, "longest_run": "Our DFT code, LDA relaxation (34 atoms, 240 k-points, spin-polarised, 5 steps): 7.0 min on 16 vCPUs (Intel Xeon)"}], "GGAs": [{"method": "BLYP", "program": "our DFT code", "values": {"formation energy": -2.448}, "volume_above_measured_percent": 6.7, "magnetic_order": "antiferromagnetic", "vCPU_hours": 32, "longest_run": "Our DFT code, BLYP relaxation (68 atoms, 50 k-points, spin-polarised, 13 steps): 5.8 min on 16 vCPUs (AMD EPYC)"}, {"method": "PBE", "program": "our DFT code", "values": {"formation energy": -2.344}, "volume_above_measured_percent": 1.8, "magnetic_order": "antiferromagnetic", "vCPU_hours": 32, "longest_run": "Our DFT code, PBE relaxation (68 atoms, 135 k-points, spin-polarised, 3 steps): 13 min on 16 vCPUs (AMD EPYC)"}, {"method": "PBEsol", "program": "our DFT code", "values": {"formation energy": -2.443}, "volume_above_measured_percent": -3.6, "magnetic_order": "antiferromagnetic", "vCPU_hours": 26, "longest_run": "Our DFT code, PBEsol single point (68 atoms, 120 k-points, spin-polarised): 14 min on 16 vCPUs (Intel Xeon)"}, {"method": "revPBE", "program": "our DFT code", "values": {"formation energy": -2.185}, "volume_above_measured_percent": 5.0, "magnetic_order": "antiferromagnetic", "vCPU_hours": 24, "longest_run": "Our DFT code, revPBE relaxation (68 atoms, 120 k-points, spin-polarised, 11 steps): 26 min on 16 vCPUs (Intel Xeon)", "notes_on_the_results": {"notes": ["Its relaxed structure has space group P-1."]}}, {"method": "RPBE", "program": "our DFT code", "values": {"formation energy": -2.174}, "volume_above_measured_percent": 5.4, "magnetic_order": "antiferromagnetic", "vCPU_hours": 55, "longest_run": "Our DFT code, RPBE relaxation (68 atoms, 120 k-points, spin-polarised, 12 steps): 38 min on 16 vCPUs (Intel Xeon)"}], "GGAs with dispersion forces": [{"method": "BEEF-vdW", "program": "VASP 6.6.1", "values": {"formation energy": -2.38}, "volume_above_measured_percent": 3.3, "magnetic_order": "antiferromagnetic, undecided"}, {"method": "optB86b-vdW", "program": "VASP 6.6.1", "values": {"formation energy": -2.571}, "volume_above_measured_percent": -1.5, "magnetic_order": "antiferromagnetic"}, {"method": "optB88-vdW", "program": "VASP 6.6.1", "values": {"formation energy": -2.645}, "volume_above_measured_percent": 0.3, "magnetic_order": "antiferromagnetic"}, {"method": "PBE+D3", "program": "our DFT code", "values": {"formation energy": -2.424}, "volume_above_measured_percent": -0.6, "magnetic_order": "antiferromagnetic", "vCPU_hours": 17, "longest_run": "Our DFT code, PBE+D3 single point (34 atoms, 60 k-points, spin-polarised, light settings): 5.3 min on 16 vCPUs (Intel Xeon)"}, {"method": "rev-vdW-DF2", "program": "VASP 6.6.1", "values": {"formation energy": -2.554}, "volume_above_measured_percent": -1.1, "magnetic_order": "antiferromagnetic"}, {"method": "revPBE+D3", "program": "our DFT code", "values": {"formation energy": -2.34}, "volume_above_measured_percent": -0.3, "magnetic_order": "antiferromagnetic", "vCPU_hours": 47, "longest_run": "Our DFT code, revPBE+D3 single point (34 atoms, 243 k-points, spin-polarised): 18 min on 32 vCPUs (Intel Xeon)"}, {"method": "rVV10", "program": "VASP 6.6.1", "values": {"formation energy": -2.573}, "volume_above_measured_percent": 3.4, "magnetic_order": "antiferromagnetic"}, {"method": "vdW-DF-cx", "program": "VASP 6.6.1", "values": {"formation energy": -2.522}, "volume_above_measured_percent": -2.9, "magnetic_order": "none"}, {"method": "vdW-DF2", "program": "VASP 6.6.1", "values": {"formation energy": -2.675}, "volume_above_measured_percent": 9.8, "magnetic_order": "ferrimagnetic"}, {"method": "vdW-DF3-opt2", "program": "VASP 6.6.1", "values": {"formation energy": -2.591}, "volume_above_measured_percent": -1.6, "magnetic_order": "antiferromagnetic"}], "meta-GGAs": [{"method": "r²SCAN", "program": "our DFT code", "values": {"formation energy": -2.693, "cohesive energy": 6.11}, "volume_above_measured_percent": 0.2, "magnetic_order": "ferromagnetic, undecided", "vCPU_hours": 22, "longest_run": "Our DFT code, r²SCAN relaxation (34 atoms, 100 k-points, spin-polarised, 15 steps): 26 min on 16 vCPUs (AMD EPYC)"}, {"method": "r²SCAN+D3", "program": "our DFT code", "values": {"formation energy": -2.733}, "volume_above_measured_percent": -0.8, "magnetic_order": "ferromagnetic, undecided", "vCPU_hours": 17, "longest_run": "Our DFT code, r²SCAN+D3 single point (68 atoms, 30 k-points, spin-polarised, light settings): 13 min on 16 vCPUs (Intel Xeon)"}, {"method": "r²SCAN+D4", "program": "our DFT code", "values": {"formation energy": -2.744}, "volume_above_measured_percent": -0.5, "magnetic_order": "ferromagnetic, undecided", "vCPU_hours": 15, "longest_run": "Our DFT code, r²SCAN+D4 relaxation (34 atoms, 100 k-points, spin-polarised, 15 steps): 19 min on 16 vCPUs (AMD EPYC)"}, {"method": "r²SCAN+rVV10", "program": "our DFT code", "values": {"formation energy": -2.761, "cohesive energy": 6.3}, "volume_above_measured_percent": -0.8, "magnetic_order": "ferromagnetic, undecided", "vCPU_hours": 27, "longest_run": "Our DFT code, r²SCAN+rVV10 relaxation (34 atoms, 100 k-points, spin-polarised, 14 steps): 27 min on 16 vCPUs (AMD EPYC)"}], "functionals with a Hubbard U": [{"method": "PBE+U", "program": "our DFT code", "is_fitted_to_such_measurements": true, "notes": ["The reference energies of O₂, F₂, Cl₂ and each metal with a U, and most values of U, were fitted to measured formation enthalpies, which may have included this crystal's."], "values": {"formation energy": -2.601}, "volume_above_measured_percent": 5.2, "magnetic_order": "ferromagnetic, undecided", "vCPU_hours": 9.1, "longest_run": "Our DFT code, PBE+U relaxation (34 atoms, 100 k-points, spin-polarised, 12 steps): 3.8 min on 16 vCPUs (AMD EPYC)"}, {"method": "r²SCAN+U", "program": "our DFT code", "is_fitted_to_such_measurements": true, "notes": ["The reference energies of O₂, F₂, Cl₂ and each metal with a U, and most values of U, were fitted to measured formation enthalpies, which may have included this crystal's."], "values": {"formation energy": -2.717}, "volume_above_measured_percent": 1.1, "magnetic_order": "ferromagnetic, undecided", "vCPU_hours": 16, "longest_run": "Our DFT code, r²SCAN+U relaxation (34 atoms, 100 k-points, spin-polarised, 14 steps): 6.3 min on 16 vCPUs (Intel Xeon)"}], "hybrid functionals": [{"method": "B3LYP", "program": "our DFT code", "values": {"formation energy": -2.693}, "volume_above_measured_percent": 4.2, "magnetic_order": "ferromagnetic", "vCPU_hours": 85, "longest_run": "Our DFT code, B3LYP relaxation (34 atoms, 30 k-points, spin-polarised, 12 steps): 57 min on 32 vCPUs (AMD EPYC)"}, {"method": "HSE06", "program": "our DFT code", "values": {"formation energy": -2.592}, "volume_above_measured_percent": 0.3, "magnetic_order": "ferromagnetic", "vCPU_hours": 70, "longest_run": "Our DFT code, HSE06 relaxation (34 atoms, 30 k-points, spin-polarised, 8 steps): 41 min on 32 vCPUs (AMD EPYC)", "notes_on_the_results": {"notes": ["Its formation energy is from double hcp La (space group P6_3/mmc), fcc Ni (space group Fm-3m, antiferromagnetic in the lowest state that our search found in HSE06, unlike the real metal) and O₂ molecules."]}}, {"method": "HSE06+D3", "program": "our DFT code", "values": {"formation energy": -2.683}, "volume_above_measured_percent": -2.8, "magnetic_order": "ferromagnetic", "vCPU_hours": 72, "longest_run": "Our DFT code, HSE06+D3 relaxation (34 atoms, 30 k-points, spin-polarised, 8 steps): 40 min on 32 vCPUs (AMD EPYC)"}, {"method": "HSEsol", "program": "our DFT code", "values": {"formation energy": -2.676}, "volume_above_measured_percent": -2.9, "magnetic_order": "ferromagnetic", "vCPU_hours": 65, "longest_run": "Our DFT code, HSEsol relaxation (34 atoms, 30 k-points, spin-polarised, 10 steps): 39 min on 32 vCPUs (AMD EPYC)"}, {"method": "PBE0", "program": "our DFT code", "values": {"formation energy": -2.619}, "volume_above_measured_percent": 0.2, "magnetic_order": "ferromagnetic", "vCPU_hours": 87, "longest_run": "Our DFT code, PBE0 relaxation (34 atoms, 30 k-points, spin-polarised, 10 steps): 61 min on 32 vCPUs (AMD EPYC)", "notes_on_the_results": {"notes": ["Its formation energy is from double hcp La (space group P6_3/mmc), fcc Ni (space group Fm-3m, antiferromagnetic in the lowest state that our search found in PBE0, unlike the real metal) and O₂ molecules."]}}, {"method": "r²SCAN0", "program": "our DFT code", "values": {"formation energy": -2.871}, "volume_above_measured_percent": -0.6, "magnetic_order": "ferromagnetic", "vCPU_hours": 87, "longest_run": "Our DFT code, r²SCAN0 relaxation (34 atoms, 30 k-points, spin-polarised, 11 steps): 76 min on 32 vCPUs (Intel Xeon)", "notes_on_the_results": {"notes": ["Its formation energy is from double hcp La (space group P6_3/mmc), fcc Ni (space group Fm-3m, antiferromagnetic in the lowest state that our search found in r²SCAN0, unlike the real metal) and O₂ molecules."]}}, {"method": "r²SCANh", "program": "our DFT code", "values": {"formation energy": -2.772}, "volume_above_measured_percent": -0.2, "magnetic_order": "ferromagnetic", "vCPU_hours": 74, "longest_run": "Our DFT code, r²SCANh relaxation (34 atoms, 30 k-points, spin-polarised, 9 steps): 57 min on 32 vCPUs (Intel Xeon)"}]}, "without_a_value": [{"methods": ["AM05 in VASP"], "why": "It ran, and gave no value of this that we count. Its report says: Elemental O couldn't be calculated in AM05, so there is no formation energy."}, {"methods": ["LAK in VASP", "r²SCAN in VASP", "revTPSS in VASP", "MS2 in VASP"], "why": "It gave no result. It was stopped before it finished."}, {"methods": ["SCAN in VASP"], "why": "Our set-up doesn't run it."}, {"methods": ["OFR2 in VASP"], "why": "Our set-up doesn't run it."}]}